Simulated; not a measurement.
{"title": "Selective deposition: H₂ [hydrogen] on what Mo(cht)(CO)₃ [tricarbonyl(cycloheptatriene)molybdenum] leaves on methylated amorphous SiO₂ (a model of SiOCH), with 2.8 Si–CH₃ and 1.4 OH per nm²", "notation": "A star marks what is bound to the surface. ·H marks a molecule or ligand that has taken up a hydrogen. cht is cycloheptatriene and CO is carbonyl. ·H₂ marks one that has taken up two. Where an atom is called the face's, it may be the fragment's.", "series": [{"series": "Selective deposition: H₂ [hydrogen] on what Mo(cht)(CO)₃ [tricarbonyl(cycloheptatriene)molybdenum] leaves on each surface", "what_changes": "the surface"}, {"series": "Selective deposition: H₂ [hydrogen] on what each precursor leaves on methylated amorphous SiO₂ (a model of SiOCH), with 2.8 Si–CH₃ and 1.4 OH per nm²", "what_changes": "the precursor"}, {"series": "Selective deposition: each co-reactant on what Mo(cht)(CO)₃ [tricarbonyl(cycloheptatriene)molybdenum] leaves on methylated amorphous SiO₂ (a model of SiOCH), with 2.8 Si–CH₃ and 1.4 OH per nm²", "what_changes": "the co-reactant"}], "method": {"slab": "The slab was cut from a glass that the learned potential PET-MAD-S 1.6 quenched from the melt, and that r²SCAN+rVV10 relaxed to zero stress. Its lower part is held, and the cut bonds there are capped with H or OH. That potential chose which silanols to condense, and CH₃ then took the place of four of the six OH that were left. One OH lies in the open, and the other is sheltered, on a Si that also bears a CH₃. r²SCAN+rVV10 relaxed that, and found none of a learned potential's annealed forms lower. It carries the product of the fastest first reaction that was found, O–H* + Mo(cht)(CO)₃ → O–Mo(CO)₃(cht·H)*. For this record DFT relaxed all but the 34 held atoms of the slab's 131 (MoSi₂₉C₁₄H₂₈O₅₉), in a periodic cell of 12.05 by 12.04 Å at 91° (1.45 nm²) that is 30 Å high.", "dft": "Plane-wave PAW DFT, with a cutoff of 540 eV (around which the plane waves fade out), the Γ point alone, Gaussian smearing of 0.01 eV and a dipole correction. Each gas is one molecule in a box, at the same cutoff. Structures were converged on r²SCAN+rVV10's own forces, to 0.03 eV/Å unless a doubt says otherwise, by our optimiser, in which a learned potential only chooses the next point. Each energy is then a single point with a search for lower electronic states, magnetic ones included. The values in HSE06-D3(BJ), optB88-vdW, rev-vdW-DF2 and ωB97M-V are such single points on r²SCAN+rVV10's structures, and not those methods' own minima or saddles. The values on a finer k-mesh are single points on the same structures.", "search_for_poses": "The bound state is the lowest unreacted one that the searches for reactions met, so only places near the reacting sites were tried.", "search_for_reactions": "The sorts of reaction were chosen by rule, from the molecule's groups and the face's sites. Each was searched with the potential PET-MAD (PET-MAD-S 1.6, learned from r²SCAN without spin), with D3(BJ) added, from many docked starts at a few sites of each kind, by climbing from half-made bonds and by driving them. A second search with a learned potential proposed further paths. DFT followed the likeliest paths of the likeliest sorts, going by their tops and by how firmly their products are held. A product is its own path's, and a lower one may lie at another site. A saddle has a negative curvature in DFT, and was followed down on both sides. No barrier was searched for between the gas, the bound state and a path's own start. A lower path, or another reaction altogether, may exist.", "warnings": "The optimiser's points go through the program's interface for dynamics, which can warn of a trajectory's energy whenever the search jumps to an unrelated structure. A real change of electronic state at a given structure shows against its single point, and is then listed as a doubt.", "states": "All of these are r²SCAN+rVV10's, unless a key names another method. An atom's number is its place in the cell, and a bonded neighbour is any atom within about 1.3 times the sum of the covalent radii, which at a saddle can be a mere contact. Energies count from the surface before the step, with any arriving gas far away. An imaginary wavenumber is from DFT's curvature along a direction that the optimiser's model gave, so its size is a lower limit. A slab's gap and edges are those of the whole thin slab at its k-points, surface states and underside included, so they aren't the material's own. Where a molecule has no bound empty level, its LUMO is a state of its box. The dipole is the whole cell's, and is positive where its positive end is on top. Positions are those of the molecule and the atoms that hold it, with the vacuum along +z."}, "known_errors": ["This method's transition states missed our check against measurements: r²SCAN+rVV10 put 18 of 19, mostly of small molecules on silicon and metals, lower against the gas than experiments do, and was off by 0.38 eV on average (76% of their mean size, or 3.7 decades in a rate at 250 °C), and rev-vdW-DF2 by 0.30 eV (59%). A second check judged r²SCAN+rVV10's mean errors by pass marks that we fixed beforehand. Its measurements are mostly of small molecules, and its desorptions mostly of weakly bound ones, near 200 K. The 55 free-energy barriers to desorption from metals were 22% off, mostly too high, which passes, but is no better than guessing one value for all (rev-vdW-DF2 was 30% off, mostly too low, and misses). Without Au and Ag r²SCAN+rVV10's error is 32%, which would miss. The 31 on bare oxides and graphite were 18% off, which passes (rev-vdW-DF2 was 29% off, and misses). The 20 prefactors of desorption were 1.5 decades off, mostly too high, which only just passes, but is no better than guessing one value for all. The 16 free-energy barriers to a first reaction on metals were 26% off, mostly too low, which misses (rev-vdW-DF2 was 26% off, mostly too low, and misses). The 14 free-energy barriers to a layer's decomposition on metals were 51% off, mostly too high, which misses, and is no better than guessing one value for all (rev-vdW-DF2 was 50% off, and misses). The worst was four times too high, in a perfect layer that left its fragments no free site, and 3 more layers gave no value. The 10 chances that a precursor reacts at a collision were 4.2 decades off, too high in 8, which misses, and is no better than guessing one value for all (rev-vdW-DF2 was 4.0 decades off, too high in 8, and misses). About half of those references are our estimates from the dose that saturates a face, whereas the calculation is for its best site. The 12 chances that H₂ or CH₄ reacts at a collision with a metal were 1.6 decades off, too high in 12, which passes (rev-vdW-DF2 was 1.0 decades off, too high in 10, and passes). The 43 full layers' densities were 27% off, which misses. On metals the outcome was right for 42 of 43 molecules that react on heating, and 18 of 27 that leave whole, which misses. Another 5 of its slowest cases hadn't ended. No rate was checked for a precursor of Mo, Ru or Hf, on a native oxide, or for any precursor on a layer.", "In r²SCAN+rVV10, 39 bound states moved by 0.02 eV on average (1% of the binding), and by 0.2 eV at most. The tops of 34 fastest reactions moved by 0.11 eV (11% of the barrier): four were lower by 0.1 to 0.5 eV, and three were higher, the worst by 0.8 and 1.2 eV. Once a slower reaction's top fell by 0.5 eV, which made it the fastest. Both searches share their potentials and their rules for sites, so they can miss the same path.", "Outside the rates, energies are electronic ones, extrapolated to no smearing, with no zero-point, thermal or entropy terms and no spin–orbit coupling. They hold for this slab and coverage, and the slab's size wasn't varied for this case.", "The face is one ideal slab, without steps, defects or impurities other than any that its description names, and it carries one such molecule in each cell.", "These are calculated steps on ideal slabs, and no forecast of whether or where a film grows, even where the methods agree. A rule that we built on such steps called 22 of 50 published cases of selective deposition rightly (44%), where always saying “no selectivity” gets 25.", "The SiOCH slab may not be in its lowest form. "], "doubts": ["This is one patch of 1.5 nm² of one glass, whose sites differ from each other and from other patches'. It has strained small rings, and hollows about 5 Å deep. Its methyls are all on top, where a real low-k film also has them inside, and often pores.", "The fragment is taken as given. By r²SCAN+rVV10 at 250 °C and 10 Pa it forms at 10^-2.8 s⁻¹ for each site, and falls back at 10^7.0 s⁻¹. That first reaction has doubts of its own.", "Some of these results are doubtful; see the notes after them."], "binding": {"value": {"quantity": "adsorption energy, which is negative where it binds. With its sign turned it's the barrier to desorption, if none lies in the way of adsorption", "eV": {"r²SCAN+rVV10": -0.07, "HSE06-D3(BJ)": -0.09, "optB88-vdW": -0.1, "rev-vdW-DF2": -0.08, "ωB97M-V": -0.08, "r²SCAN+rVV10 on a finer k-mesh": -0.07}, "agreement": "The slab's 5 methods with dispersion agree on the sign, and span 0.03 eV, about a value near zero."}, "held_by": "no bond or hydrogen bond, going by distances", "shortest_distances_Å": {"its H to the face's H": 2.37}, "states": {"the surface alone": {"bonded_neighbours_Å": {"O77": "Si69 1.60, Si74 1.62", "H122": "C114 1.09"}, "bader_charges_e": {"O77": -1.69, "H122": 0.04}, "gap_eV": {"r²SCAN+rVV10": 2.6, "HSE06-D3(BJ)": 3.43}, "band_edges_from_the_vacuum_eV": {"r²SCAN+rVV10": {"highest_filled": -5.18, "lowest_empty": -2.58}, "HSE06-D3(BJ)": {"highest_filled": -5.63, "lowest_empty": -2.21}}, "dipole_e_Å": 0.48}, "the free molecule": {"bonded_neighbours_Å": {"H132": "H133 0.74", "H133": "H132 0.74"}, "bader_charges_e": {"H132": 0.0, "H133": 0.0}, "homo_lumo_gap_eV": {"r²SCAN+rVV10": 10.91, "HSE06-D3(BJ)": 11.49}}, "the bound molecule": {"bonded_neighbours_Å": {"O77": "Si69 1.61, Si74 1.62", "H122": "C114 1.09", "H132": "H133 0.74", "H133": "H132 0.74"}, "bader_charges_e": {"O77": -1.69, "H122": 0.04, "H132": -0.04, "H133": 0.04, "sum over the atoms from the gas": 0.0}, "gap_eV": {"r²SCAN+rVV10": 2.57, "HSE06-D3(BJ)": 3.39}, "dipole_e_Å": 0.45}}, "vibrations": {"method": "r²SCAN+rVV10, harmonic, with imaginary wavenumbers written as negative", "moving_atoms": "H2", "zero_point_energy_less_the_reactants_eV": 0.06, "wavenumbers_per_cm": [4381, 261, 250, 199, 139, 91]}, "positions_Å": "Si69 18.20 -0.81 14.39; Si74 19.42 1.87 14.91; O77 18.29 0.70 14.92; C114 13.56 -0.08 18.76; H122 14.57 0.27 18.93; H132 16.31 1.09 17.55; H133 16.50 0.74 16.92"}, "reactions": [{"sort": "displacement of the fragment's CO", "equation": "Mo(CO)₃(cht·H)* + H₂ → Mo(CO)₂(cht·H)(H₂)* + CO", "reacting_bonds": {"where_the_path's_search_began": "at the grafted Mo", "bonds_to_form": ["Mo110–H133"], "bonds_to_break": ["Mo110–C126"], "pairs_that_the_search_drew_together": ["Mo110–H132"], "bonds_free_to_break_or_stay": ["H132–H133"]}, "outcome": "Two saddles were found on the path.", "doubts": ["Some of these results are doubtful; see the notes after them."], "values": [{"quantity": "barrier, from the bound molecule to the highest saddle", "eV": {"r²SCAN+rVV10": 0.96, "HSE06-D3(BJ)": 0.81, "optB88-vdW": 0.88, "rev-vdW-DF2": 0.94, "ωB97M-V": 0.67, "r²SCAN+rVV10 on a finer k-mesh": 0.96}, "agreement": "The slab's 5 methods with dispersion span 0.29 eV, or 30% of r²SCAN+rVV10's value."}, {"quantity": "energy of the highest saddle, from the reactants apart", "eV": {"r²SCAN+rVV10": 0.89, "HSE06-D3(BJ)": 0.72, "optB88-vdW": 0.77, "rev-vdW-DF2": 0.86, "ωB97M-V": 0.58, "r²SCAN+rVV10 on a finer k-mesh": 0.89}, "agreement": "The slab's 5 methods with dispersion agree on the sign, and span 0.31 eV, or 35% of r²SCAN+rVV10's value."}, {"quantity": "reaction energy with all the products on the surface, from the reactants apart", "eV": {"r²SCAN+rVV10": 0.82, "HSE06-D3(BJ)": 0.63, "optB88-vdW": 0.76, "rev-vdW-DF2": 0.83, "ωB97M-V": 0.49, "r²SCAN+rVV10 on a finer k-mesh": 0.82}, "agreement": "The slab's 5 methods with dispersion agree on the sign, and span 0.34 eV, or 41% of r²SCAN+rVV10's value."}, {"quantity": "reaction energy with the by-product in the gas, from the reactants apart", "eV": {"r²SCAN+rVV10": 1.03, "HSE06-D3(BJ)": 0.88, "optB88-vdW": 1.07, "rev-vdW-DF2": 1.01, "ωB97M-V": 0.72, "r²SCAN+rVV10 on a finer k-mesh": 1.03}, "agreement": "The slab's 5 methods with dispersion agree on the sign, and span 0.35 eV, or 34% of r²SCAN+rVV10's value."}, {"quantity": "desorption energy of the by-product, which includes the surface's relaxation afterwards, with no barrier searched for", "eV": {"r²SCAN+rVV10": 0.21, "HSE06-D3(BJ)": 0.25, "optB88-vdW": 0.3, "rev-vdW-DF2": 0.19, "ωB97M-V": 0.23, "r²SCAN+rVV10 on a finer k-mesh": 0.21}, "agreement": "The slab's 5 methods with dispersion agree on the sign, and span 0.11 eV, or 52% of r²SCAN+rVV10's value."}], "notes": ["Where two minima follow each other on the path, the saddle between them wasn't located. They can differ in conformation or in bonding."], "states": [{"state": "the path's start", "is": "a minimum", "energy_eV": -0.07, "lengths_Å": {"Mo110–H133": 4.24, "Mo110–C126": 2.03, "Mo110–H132": 4.54, "H132–H133": 0.74}, "bonded_neighbours_Å": {"Mo110": "8 C at 1.97 to 2.55, O106 2.10", "C126": "O127 1.14, Mo110 2.03", "H132": "H133 0.74", "H133": "H132 0.74"}, "bader_charges_e": {"Mo110": 1.62, "C126": 0.98, "H132": 0.04, "H133": -0.04, "sum over the atoms from the gas": 0.0}, "gap_eV": {"r²SCAN+rVV10": 2.58, "HSE06-D3(BJ)": 3.4}, "dipole_e_Å": 0.44}, {"state": "saddle 1", "is": "a saddle", "energy_eV": 0.78, "lengths_Å": {"Mo110–H133": 4.89, "Mo110–C126": 3.13, "Mo110–H132": 5.01, "H132–H133": 0.74}, "angles_deg": {"C126–Mo110–H133": 44, "H132–H133–Mo110": 95}, "imaginary_wavenumber_per_cm": 41, "bonded_neighbours_Å": {"Mo110": "C130 1.94, C128 1.94, C117 2.26, C116 2.30, C115 2.32, C114 2.44, C113 2.60, O106 1.99", "C126": "O127 1.13", "H132": "H133 0.74", "H133": "H132 0.74"}, "bader_charges_e": {"Mo110": 1.6, "C126": 1.18, "H132": 0.02, "H133": -0.02}, "gap_eV": {"r²SCAN+rVV10": 2.07, "HSE06-D3(BJ)": 2.98}, "dipole_e_Å": 0.21}, {"state": "intermediate 1", "is": "a minimum", "energy_eV": 0.77, "lengths_Å": {"Mo110–H133": 5.44, "Mo110–C126": 3.67, "Mo110–H132": 5.32, "H132–H133": 0.74}}, {"state": "intermediate 2", "is": "a minimum", "energy_eV": 0.8, "lengths_Å": {"Mo110–H133": 4.13, "Mo110–C126": 6.78, "Mo110–H132": 3.51, "H132–H133": 0.74}}, {"state": "saddle 2", "is": "a saddle", "energy_eV": 0.89, "lengths_Å": {"Mo110–H133": 2.54, "Mo110–C126": 6.52, "Mo110–H132": 2.55, "H132–H133": 0.75}, "angles_deg": {"C126–Mo110–H133": 24, "H132–H133–Mo110": 82}, "imaginary_wavenumber_per_cm": 84, "bonded_neighbours_Å": {"Mo110": "C130 1.93, C128 1.96, C117 2.25, C116 2.28, C115 2.31, C114 2.46, C113 2.68, O106 2.00", "C126": "O127 1.13", "H132": "H133 0.75", "H133": "H132 0.75"}, "bader_charges_e": {"Mo110": 1.59, "C126": 1.2, "H132": 0.02, "H133": -0.01}, "gap_eV": {"r²SCAN+rVV10": 2.6, "HSE06-D3(BJ)": 3.47}, "dipole_e_Å": 0.19}, {"state": "the path's end", "is": "a minimum", "energy_eV": 0.82, "lengths_Å": {"Mo110–H133": 1.99, "Mo110–C126": 6.31, "Mo110–H132": 1.98, "H132–H133": 0.8}, "bonded_neighbours_Å": {"Mo110": "C130 1.95, C128 1.97, C116 2.28, C117 2.29, C115 2.30, C114 2.45, C113 2.69, H132 1.98, H133 1.99, O106 2.05", "C126": "O127 1.13", "H132": "H133 0.80, Mo110 1.98", "H133": "H132 0.80, Mo110 1.99"}, "bader_charges_e": {"Mo110": 1.56, "C126": 1.2, "H132": 0.01, "H133": -0.03}, "gap_eV": {"r²SCAN+rVV10": 2.91, "HSE06-D3(BJ)": 3.74}, "dipole_e_Å": 0.27}, {"state": "the surface after the step", "is": "a minimum", "lengths_Å": {"Mo110–H133": 1.99, "Mo110–H132": 1.98, "H132–H133": 0.8}, "bonded_neighbours_Å": {"Mo110": "C130 1.94, C128 1.97, C116 2.28, C117 2.29, C115 2.30, C114 2.46, C113 2.70, H132 1.98, H133 1.99, O106 2.05", "H132": "H133 0.80, Mo110 1.98", "H133": "H132 0.80, Mo110 1.99"}, "bader_charges_e": {"Mo110": 1.56, "H132": 0.01, "H133": -0.03}, "gap_eV": {"r²SCAN+rVV10": 2.9, "HSE06-D3(BJ)": 3.73}, "band_edges_from_the_vacuum_eV": {"r²SCAN+rVV10": {"highest_filled": -5.13, "lowest_empty": -2.23}, "HSE06-D3(BJ)": {"highest_filled": -5.58, "lowest_empty": -1.86}}, "dipole_e_Å": 0.29}, {"state": "the leaving gas", "is": "a molecule of CO", "bonded_neighbours_Å": {"C126": "O127 1.13"}, "bader_charges_e": {"C126": 1.21}, "homo_lumo_gap_eV": {"r²SCAN+rVV10": 7.82, "HSE06-D3(BJ)": 9.19}}], "positions_Å": {"saddle 2": "Mo110 11.82 1.17 17.69; C126 16.38 4.20 14.14; O127 16.73 4.45 13.10; H132 13.62 1.99 16.08; H133 13.95 1.36 16.32", "the surface after the step": "Mo110 11.89 1.25 17.71; H132 13.12 2.23 16.49; H133 13.46 1.51 16.51"}, "notes_on_the_results": {"doubts": ["Its top has no imaginary vibration among the atoms that were moved, so it's very flat, or needs more of the face to move."]}}, {"sort": "transfer of its hydrogen to the fragment's cht·H", "equation": "Mo(CO)₃(cht·H)* + H₂ → MoH(CO)₃* + cht·H₂", "reacting_bonds": {"where_the_path's_search_began": "with its hydrogen going to a CH bonded to two C and one Mo", "bonds_to_form": ["H133–C113", "Mo110–H132"], "bonds_to_break": ["H132–H133"], "bonds_free_to_break_or_stay": ["Mo110–C113"]}, "outcome": "Two saddles were found on the path. The product has a lower form, which a learned potential found and DFT relaxed, and the way to it wasn't calculated.", "doubts": ["Some of these results are doubtful; see the notes after them."], "values": [{"quantity": "barrier, from the bound molecule to the highest saddle", "eV": {"r²SCAN+rVV10": 1.03, "HSE06-D3(BJ)": 0.99, "optB88-vdW": 1.06, "rev-vdW-DF2": 1.03, "ωB97M-V": 1.21, "r²SCAN+rVV10 on a finer k-mesh": 1.03}, "agreement": "The slab's 5 methods with dispersion span 0.22 eV, or 21% of r²SCAN+rVV10's value."}, {"quantity": "energy of the highest saddle, from the reactants apart", "eV": {"r²SCAN+rVV10": 0.96, "HSE06-D3(BJ)": 0.89, "optB88-vdW": 0.95, "rev-vdW-DF2": 0.96, "ωB97M-V": 1.12, "r²SCAN+rVV10 on a finer k-mesh": 0.96}, "agreement": "The slab's 5 methods with dispersion agree on the sign, and span 0.23 eV, or 24% of r²SCAN+rVV10's value."}, {"quantity": "reaction energy with all the products on the surface, from the reactants apart", "eV": {"r²SCAN+rVV10": -0.24, "HSE06-D3(BJ)": -0.5, "optB88-vdW": -0.22, "rev-vdW-DF2": -0.19, "ωB97M-V": -0.05, "r²SCAN+rVV10 on a finer k-mesh": -0.23}, "agreement": "The slab's 5 methods with dispersion agree on the sign, and span 0.45 eV, or 188% of r²SCAN+rVV10's value."}, {"quantity": "reaction energy with the by-product in the gas, from the reactants apart", "eV": {"r²SCAN+rVV10": 0.82, "HSE06-D3(BJ)": 0.56, "optB88-vdW": 0.92, "rev-vdW-DF2": 0.79, "ωB97M-V": 0.93, "r²SCAN+rVV10 on a finer k-mesh": 0.83}, "agreement": "The slab's 5 methods with dispersion agree on the sign, and span 0.37 eV, or 45% of r²SCAN+rVV10's value."}, {"quantity": "the same, with the product in its settled form", "eV": {"r²SCAN+rVV10": 0.61, "HSE06-D3(BJ)": 0.33, "optB88-vdW": 0.72, "rev-vdW-DF2": 0.56, "ωB97M-V": 0.71, "r²SCAN+rVV10 on a finer k-mesh": 0.61}, "agreement": "The slab's 5 methods with dispersion agree on the sign, and span 0.39 eV, or 64% of r²SCAN+rVV10's value."}, {"quantity": "desorption energy of the by-product, which includes the surface's relaxation afterwards, with no barrier searched for", "eV": {"r²SCAN+rVV10": 1.06, "HSE06-D3(BJ)": 1.06, "optB88-vdW": 1.15, "rev-vdW-DF2": 0.98, "ωB97M-V": 0.98, "r²SCAN+rVV10 on a finer k-mesh": 1.06}, "agreement": "The slab's 5 methods with dispersion agree on the sign, and span 0.17 eV, or 16% of r²SCAN+rVV10's value."}], "notes": ["Where two minima follow each other on the path, the saddle between them wasn't located. They can differ in conformation or in bonding.", "HSE06-D3(BJ)'s values are less sure, since the program warned of saddle 1 and the path's end (dispersion reference change)."], "states": [{"state": "saddle 2", "is": "a saddle", "energy_eV": 0.96, "lengths_Å": {"H133–C113": 1.46, "Mo110–H132": 1.76, "H132–H133": 1.1, "Mo110–C113": 2.41}, "angles_deg": {"H132–H133–C113": 162, "Mo110–C113–H133": 50, "H133–H132–Mo110": 76, "C113–Mo110–H132": 73}, "imaginary_wavenumber_per_cm": 1040, "bonded_neighbours_Å": {"Mo110": "H132 1.76, H133 1.84, C128 1.96, C126 2.01, C130 2.03, C114 2.28, C113 2.41, C115 2.47, O106 2.14", "C113": "H121 1.09, C114 1.46, C112 1.53, Mo110 2.41", "H132": "Mo110 1.76", "H133": "Mo110 1.84"}, "bader_charges_e": {"Mo110": 1.59, "C113": -0.13, "H132": -0.14, "H133": 0.06}, "gap_eV": {"r²SCAN+rVV10": 2.05, "HSE06-D3(BJ)": 2.81}, "dipole_e_Å": 0.32, "other_bonds_since_the_reactants": "Mo110–C116 and Mo110–C117 parted"}, {"state": "the path's end", "is": "a minimum", "energy_eV": -0.24, "lengths_Å": {"H133–C113": 1.1, "Mo110–H132": 1.8, "H132–H133": 4.63, "Mo110–C113": 3.43}, "bonded_neighbours_Å": {"Mo110": "H132 1.80, C126 1.94, C128 1.95, C130 1.96, C114 2.59, C115 2.63, O106 1.98", "C113": "H133 1.10, H121 1.10, C114 1.50, C112 1.52", "H132": "C126 1.31, Mo110 1.80", "H133": "C113 1.10"}, "bader_charges_e": {"Mo110": 1.57, "C113": 0.06, "H132": -0.05, "H133": 0.02}, "gap_eV": {"r²SCAN+rVV10": 2.75, "HSE06-D3(BJ)": 3.55}, "dipole_e_Å": 0.1, "other_bonds_since_the_reactants": "C126–H132 formed, and Mo110–C116 and Mo110–C117 parted"}, {"state": "the surface after the step", "is": "a minimum", "lengths_Å": {"Mo110–H132": 1.7}, "bonded_neighbours_Å": {"Mo110": "H132 1.70, O106 1.94, C130 1.94, C128 1.95, C126 1.97", "H132": "Mo110 1.70"}, "bader_charges_e": {"Mo110": 1.59, "H132": -0.12}, "gap_eV": {"r²SCAN+rVV10": 2.63, "HSE06-D3(BJ)": 3.5}, "band_edges_from_the_vacuum_eV": {"r²SCAN+rVV10": {"highest_filled": -6.24, "lowest_empty": -3.61}, "HSE06-D3(BJ)": {"highest_filled": -6.7, "lowest_empty": -3.2}}, "dipole_e_Å": -0.25}, {"state": "the settled product", "bonded_neighbours_Å": {"Mo110": "H132 1.69, O106 1.93, C126 1.94, C128 1.94, C130 1.95", "H132": "Mo110 1.69"}, "bader_charges_e": {"Mo110": 1.58, "H132": -0.1}, "gap_eV": {"r²SCAN+rVV10": 3.02, "HSE06-D3(BJ)": 3.82}, "dipole_e_Å": -0.26}], "notes_on_the_results": {"doubts": ["The path's start lies 0.58 eV above the adsorbed complex. No path up to it was converged, so a higher saddle may lie there."]}}, {"sort": "scission of its H–H bond across the fragment's bond to the face", "equation": "Mo(CO)₃(cht·H)* + H₂ → MoH(CO)₃(cht·H)* + H*, with that H on an atom that held the fragment, and then MoC₁₀H₁₀O₃ leaves to the gas", "reacting_bonds": {"where_the_path's_search_began": "with its hydrogen going to an O atom bonded to one Mo and one Si", "bonds_to_form": ["H133–O106", "Mo110–H132"], "bonds_to_break": ["H132–H133"], "bonds_free_to_break_or_stay": ["Mo110–O106"]}, "outcome": "One saddle was found on the path. DFT relaxed another start at this site to a minimum with the by-product still adsorbed, and that gives the products on the surface. No way to it was joined. The by-product was then taken away and the rest relaxed by DFT, with no saddle for its leaving searched for.", "doubts": ["Some of these results are doubtful; see the notes after them."], "values": [{"quantity": "barrier, from the bound molecule to the highest saddle", "eV": {"r²SCAN+rVV10": 1.04, "HSE06-D3(BJ)": 0.99, "optB88-vdW": 1.04, "rev-vdW-DF2": 1.01, "ωB97M-V": 1.29, "r²SCAN+rVV10 on a finer k-mesh": 1.04}, "agreement": "The slab's 5 methods with dispersion span 0.30 eV, or 29% of r²SCAN+rVV10's value."}, {"quantity": "energy of the highest saddle, from the reactants apart", "eV": {"r²SCAN+rVV10": 0.97, "HSE06-D3(BJ)": 0.89, "optB88-vdW": 0.94, "rev-vdW-DF2": 0.93, "ωB97M-V": 1.21, "r²SCAN+rVV10 on a finer k-mesh": 0.97}, "agreement": "The slab's 5 methods with dispersion agree on the sign, and span 0.32 eV, or 33% of r²SCAN+rVV10's value."}, {"quantity": "reaction energy with all the products on the surface, from the reactants apart", "eV": {"r²SCAN+rVV10": -0.35, "HSE06-D3(BJ)": -0.56, "optB88-vdW": -0.21, "rev-vdW-DF2": -0.34, "ωB97M-V": -0.39, "r²SCAN+rVV10 on a finer k-mesh": -0.35}, "agreement": "The slab's 5 methods with dispersion agree on the sign, and span 0.35 eV, or 100% of r²SCAN+rVV10's value."}, {"quantity": "reaction energy with the by-product in the gas, from the reactants apart", "eV": {"r²SCAN+rVV10": 0.3, "HSE06-D3(BJ)": 0.18, "optB88-vdW": 0.61, "rev-vdW-DF2": 0.23, "ωB97M-V": 0.28, "r²SCAN+rVV10 on a finer k-mesh": 0.3}, "agreement": "The slab's 5 methods with dispersion agree on the sign, and span 0.43 eV, or 143% of r²SCAN+rVV10's value."}, {"quantity": "desorption energy of the by-product, which includes the surface's relaxation afterwards, with no barrier searched for", "eV": {"r²SCAN+rVV10": 0.65, "HSE06-D3(BJ)": 0.75, "optB88-vdW": 0.81, "rev-vdW-DF2": 0.57, "ωB97M-V": 0.67, "r²SCAN+rVV10 on a finer k-mesh": 0.65}, "agreement": "The slab's 5 methods with dispersion agree on the sign, and span 0.24 eV, or 37% of r²SCAN+rVV10's value."}], "states": [{"state": "the saddle", "is": "a saddle", "energy_eV": 0.97, "lengths_Å": {"H133–O106": 1.32, "Mo110–H132": 1.9, "H132–H133": 0.98, "Mo110–O106": 2.29}, "angles_deg": {"H132–H133–O106": 159, "Mo110–O106–H133": 58, "H133–H132–Mo110": 78, "O106–Mo110–H132": 65}, "imaginary_wavenumber_per_cm": 927, "bonded_neighbours_Å": {"O106": "Si71 1.59, Mo110 2.29", "Mo110": "H132 1.90, H133 1.95, C128 1.93, C130 1.98, C126 2.02, C116 2.35, C117 2.40, C115 2.49, O106 2.29", "H132": "H133 0.98, Mo110 1.90", "H133": "H132 0.98, Mo110 1.95"}, "bader_charges_e": {"O106": -1.48, "Mo110": 1.5, "H132": -0.3, "H133": 0.34, "sum over the atoms from the gas": 0.04}, "gap_eV": {"r²SCAN+rVV10": 2.14, "HSE06-D3(BJ)": 2.9}, "dipole_e_Å": 0.15, "other_bonds_since_the_reactants": "Mo110–C113 and Mo110–C114 parted"}, {"state": "the products together on the surface", "bonded_neighbours_Å": {"O106": "H133 0.96, Si71 1.62", "Mo110": "H132 1.71, 8 C at 1.96 to 2.43", "H132": "Mo110 1.71", "H133": "O106 0.96"}, "bader_charges_e": {"O106": -1.46, "Mo110": 1.41, "H132": -0.15, "H133": 0.62}, "gap_eV": {"r²SCAN+rVV10": 3.39, "HSE06-D3(BJ)": 4.2}, "dipole_e_Å": 0.11}, {"state": "the product without its by-product", "bonded_neighbours_Å": {"O106": "H133 0.96, Si71 1.62", "H133": "O106 0.96"}, "bader_charges_e": {"O106": -1.43, "H133": 0.61}, "gap_eV": {"r²SCAN+rVV10": 6.29, "HSE06-D3(BJ)": 7.33}, "dipole_e_Å": -0.13}], "notes_on_the_results": {"doubts": ["Its by-product was taken away and the rest relaxed. A short scan of any bond that held it met nothing harder than the reaction itself, but no saddle was searched for, so the rate is an upper limit.", "The path's start lies 0.57 eV above the adsorbed complex. No path up to it was converged, so a higher saddle may lie there."]}}], "rates": {"about": "Rates are by transition-state theory, from each named method's energies on r²SCAN+rVV10's structures, with a value for each temperature. The spread is the range of the methods' logarithms. rev-vdW-DF2 and optB88-vdW are close kin, so their agreement shows little. Gases are ideal, with their translation, rigid rotation, symmetry number and spin. Calculated vibrations are r²SCAN+rVV10's harmonic ones, of the whole molecule and of the surface's light atoms that it engages. A small imaginary one counts as real, and any under 50 cm⁻¹ is raised to that. Estimated vibrations come from a rule of ours, which turns a gas's rigid motions into soft vibrations and is fitted to calculated ones, so their prefactors are only typical ones. On 919 calculated states, most of them outside that fit, it misses the free energy's thermal part by 12% on average (about 13-fold in a rate at 280 °C), and by far more with bulky ligands, so it's shifted to match a like calculated state where there is one. Where H₂ meets a precursor's fragment, the estimate for a top or an added product is instead the median of the like calculated ones, which misses those by 7% on average. Every site is taken to cover 0.2 nm², to match the calculated one, to ignore its neighbours and to trap each molecule that strikes it while it's empty. Desorption follows from that by detailed balance. “At once” marks a constant over kT/h, about 10¹³ s⁻¹, where this theory fails and no spread is given. A reaction's rate is how fast an unreacted site is converted for good, if that were its only reaction. A product can fall back until its by-product leaves, or until a further step uses it up, which is assumed to take a second. Only the time that a site spends unreacted is counted, so a rate can exceed that step's. The rate includes the wait for a molecule, so it can't exceed the collisions, and methods that all reach that limit may still differ on the barrier. Tunnelling, other conformers and a weakly bound molecule's free gliding are left out, so the spread isn't the whole error. These are single steps on an ideal face, and not rates of growth.", "celsius": [150, 250, 350, 450], "gas_pressure_Pa": 10, "log10_collisions_with_a_site_per_second": [5.3, 5.2, 5.2, 5.1], "the_whole_molecule": {"vibrations": "calculated", "entropy_of_adsorption_J_per_mol_K_at_250_C_and_1_bar": -74, "desorption": {"log10_rate_constant_per_second": {"r²SCAN+rVV10": ["at once", "at once", 13.1, 13.0], "rev-vdW-DF2": ["at once", 13.0, 13.0, 12.9], "optB88-vdW": [12.7, 12.8, 12.8, 12.8], "HSE06-D3(BJ)": [12.8, 12.9, 12.9, 12.8], "ωB97M-V": ["at once", 12.9, 12.9, 12.9], "spread": [null, null, 0.3, 0.2]}}, "log10_share_of_sites_taken_if_it_did_not_react": {"r²SCAN+rVV10": [-7.9, -7.9, -7.9, -7.9], "rev-vdW-DF2": [-7.8, -7.8, -7.8, -7.8], "optB88-vdW": [-7.5, -7.6, -7.6, -7.6], "HSE06-D3(BJ)": [-7.6, -7.7, -7.7, -7.7], "ωB97M-V": [-7.7, -7.7, -7.8, -7.7], "spread": [0.4, 0.3, 0.3, 0.3]}}, "reactions": [{"equation": "Mo(CO)₃(cht·H)* + H₂ → Mo(CO)₂(cht·H)(H₂)* + CO", "vibrations": "calculated and estimated", "over_its_transition_state_from_the_bound_molecule": {"log10_prefactor_per_second_at_250_C": 13.9, "arrhenius_activation_energy_eV_at_250_C": {"r²SCAN+rVV10": 0.94, "rev-vdW-DF2": 0.93, "optB88-vdW": 0.87, "HSE06-D3(BJ)": 0.8, "ωB97M-V": 0.66}, "log10_rate_constant_per_second": {"r²SCAN+rVV10": [2.6, 4.8, 6.2, 7.3], "rev-vdW-DF2": [2.8, 4.9, 6.3, 7.4], "optB88-vdW": [3.6, 5.5, 6.9, 7.8], "HSE06-D3(BJ)": [4.3, 6.2, 7.4, 8.3], "ωB97M-V": [6.1, 7.6, 8.6, 9.3], "spread": [3.5, 2.8, 2.4, 2.0]}}, "log10_reverse_rate_constant_per_second": {"r²SCAN+rVV10": ["at once", "at once", "at once", "at once"], "rev-vdW-DF2": ["at once", "at once", "at once", "at once"], "optB88-vdW": ["at once", "at once", "at once", "at once"], "HSE06-D3(BJ)": ["at once", "at once", "at once", "at once"], "ωB97M-V": ["at once", "at once", "at once", "at once"]}, "desorption_of_its_by_product": {"log10_prefactor_per_second_at_250_C": 13.8, "arrhenius_activation_energy_eV_at_250_C": {"r²SCAN+rVV10": 0.12, "rev-vdW-DF2": 0.1, "optB88-vdW": 0.21, "HSE06-D3(BJ)": 0.16, "ωB97M-V": 0.14}, "log10_rate_constant_per_second": {"r²SCAN+rVV10": [12.4, 12.6, 12.8, 12.9], "rev-vdW-DF2": [12.6, 12.8, 13.0, 13.1], "optB88-vdW": [11.2, 11.7, 12.0, 12.3], "HSE06-D3(BJ)": [11.9, 12.2, 12.5, 12.6], "ωB97M-V": [12.1, 12.4, 12.6, 12.8], "spread": [1.4, 1.1, 1.0, 0.8]}}, "log10_chance_that_a_colliding_molecule_reacts_before_it_leaves": {"r²SCAN+rVV10": [-11.6, -9.3, -7.7, -6.6], "rev-vdW-DF2": [-11.5, -9.2, -7.6, -6.5], "optB88-vdW": [-12.0, -9.5, -7.9, -6.7], "HSE06-D3(BJ)": [-9.7, -7.7, -6.4, -5.4], "ωB97M-V": [-7.9, -6.2, -5.1, -4.4], "spread": [4.1, 3.3, 2.8, 2.3]}, "log10_rate_per_site_per_second_if_it_were_the_only_reaction": {"r²SCAN+rVV10": [-6.3, -4.1, -2.5, -1.4], "rev-vdW-DF2": [-6.2, -4.0, -2.5, -1.4], "optB88-vdW": [-6.7, -4.3, -2.7, -1.6], "HSE06-D3(BJ)": [-4.5, -2.5, -1.2, -0.3], "ωB97M-V": [-2.6, -1.0, 0.0, 0.8], "spread": [4.1, 3.3, 2.7, 2.4]}}, {"equation": "Mo(CO)₃(cht·H)* + H₂ → MoH(CO)₃* + cht·H₂", "vibrations": "calculated and estimated", "over_its_transition_state_from_the_bound_molecule": {"log10_prefactor_per_second_at_250_C": 10.0, "log10_rate_constant_per_second": {"r²SCAN+rVV10": [-1.8, 0.5, 2.0, 3.1], "rev-vdW-DF2": [-1.8, 0.4, 2.0, 3.1], "optB88-vdW": [-2.1, 0.2, 1.8, 2.9], "HSE06-D3(BJ)": [-1.3, 0.9, 2.4, 3.4], "ωB97M-V": [-3.9, -1.3, 0.5, 1.8], "spread": [2.6, 2.2, 1.9, 1.6]}}, "log10_rate_per_site_per_second_if_it_were_the_only_reaction": {"r²SCAN+rVV10": [-9.7, -7.4, -5.9, -4.8], "rev-vdW-DF2": [-9.6, -7.4, -5.8, -4.7], "optB88-vdW": [-9.6, -7.3, -5.8, -4.7], "HSE06-D3(BJ)": [-8.9, -6.8, -5.3, -4.3], "ωB97M-V": [-11.6, -9.0, -7.2, -5.9], "spread": [2.7, 2.2, 1.9, 1.6]}}, {"equation": "Mo(CO)₃(cht·H)* + H₂ → MoH(CO)₃(cht·H)* + H*, with that H on an atom that held the fragment, and then MoC₁₀H₁₀O₃ leaves to the gas", "vibrations": "calculated and estimated", "over_its_transition_state_from_the_bound_molecule": {"log10_prefactor_per_second_at_250_C": 10.4, "log10_rate_constant_per_second": {"r²SCAN+rVV10": [-1.6, 0.7, 2.2, 3.4], "rev-vdW-DF2": [-1.3, 0.9, 2.5, 3.6], "optB88-vdW": [-1.7, 0.7, 2.2, 3.3], "HSE06-D3(BJ)": [-1.0, 1.2, 2.7, 3.7], "ωB97M-V": [-4.7, -1.8, 0.2, 1.6], "spread": [3.7, 3.0, 2.5, 2.1]}}, "log10_rate_per_site_per_second_if_it_were_the_only_reaction": {"r²SCAN+rVV10": [-9.5, -7.2, -5.7, -4.5], "rev-vdW-DF2": [-9.1, -6.9, -5.3, -4.2], "optB88-vdW": [-9.1, -6.9, -5.4, -4.3], "HSE06-D3(BJ)": [-8.6, -6.5, -5.0, -4.0], "ωB97M-V": [-12.3, -9.5, -7.6, -6.2], "spread": [3.7, 3.0, 2.6, 2.2]}}]}, "notes_on_the_results": {"doubts": ["D3's coefficients for Mo switch near these structures, by a step of about 0.10 eV for each such atom, so HSE06-D3(BJ)'s values are less sure."]}, "run_times": ["r²SCAN+rVV10 relaxation, with the learned potential PET-MAD choosing the steps, 15 runs (109 to 133 atoms): 52 to 733 s each on 16 vCPUs (AMD EPYC, Intel Xeon).", "r²SCAN+rVV10 single point, with a search for lower electronic states, 34 runs (109 to 133 atoms): 50 to 405 s each on 16 vCPUs (AMD EPYC, Intel Xeon).", "r²SCAN+rVV10 relaxation of a molecule in the DFT code, with the learned potential PET-MAD choosing the steps, 3 runs (2 to 17 atoms): 13 to 43 s each on 8 vCPUs (AMD EPYC, Intel Xeon).", "r²SCAN+rVV10 single point of a molecule in the DFT code, with a search for lower electronic states, 6 runs (2 to 17 atoms): 18 to 91 s each on 8 vCPUs (AMD EPYC, Intel Xeon).", "search for the step's paths with the learned potential PET-MAD and D3(BJ), 3 runs (133 atoms): 3,814 to 5,374 s each on 16 vCPUs (AMD EPYC, Intel Xeon).", "first guesses at the step's saddles with the learned potential PET-MAD and D3(BJ), 3 runs (133 atoms): 547 to 622 s each on 16 vCPUs (AMD EPYC, Intel Xeon).", "searches for saddles and their ends with a learned potential, and not DFT, 9 runs (133 atoms): 29 to 408 s each on one shared H100.", "turning groups about their bonds, with no energies, 3 runs: 3 to 4 s each on 4 vCPUs (AMD EPYC).", "checks of the proposed structures with the learned potential PET-MAD and D3(BJ), 3 runs (133 atoms): 305 to 1,676 s each on 8 vCPUs (AMD EPYC, Intel Xeon).", "r²SCAN+rVV10 search for saddles and their ends in the DFT code, with the learned potential PET-MAD choosing the steps, 3 runs (133 atoms): 880 to 6,090 s each on 32 vCPUs (AMD EPYC).", "r²SCAN+rVV10 search for saddles and their ends in the DFT code, with the learned potential PET-MAD choosing the steps, 4 runs (133 atoms): 2,454 to 3,457 s each on 16 vCPUs (AMD EPYC, Intel Xeon).", "anneals by molecular dynamics, and relaxations with a learned potential, and not DFT, 3 runs (116 to 133 atoms): 55 to 88 s each on one shared H100.", "rev-vdW-DF2 single point, with a search for lower electronic states, 4 runs (109 to 133 atoms): 41 to 74 s each on 16 vCPUs (AMD EPYC, Intel Xeon).", "optB88-vdW single point, with a search for lower electronic states, 4 runs (109 to 133 atoms): 57 to 165 s each on 16 vCPUs (AMD EPYC, Intel Xeon).", "HSE06-D3(BJ) single point, with a search for lower electronic states, 4 runs (109 to 133 atoms): 171 to 251 s each on 16 vCPUs (AMD EPYC, Intel Xeon).", "ωB97M-V single point, with a search for lower electronic states, 4 runs (109 to 133 atoms): 434 to 1,490 s each on 16 vCPUs (AMD EPYC, Intel Xeon).", "rev-vdW-DF2 single point of a molecule in the DFT code, with a search for lower electronic states, 3 runs (2 to 17 atoms): 10 to 38 s each on 8 vCPUs (AMD EPYC, Intel Xeon).", "optB88-vdW single point of a molecule in the DFT code, with a search for lower electronic states, 3 runs (2 to 17 atoms): 10 to 34 s each on 8 vCPUs (AMD EPYC, Intel Xeon).", "HSE06-D3(BJ) single point of a molecule in the DFT code, with a search for lower electronic states, 3 runs (2 to 17 atoms): 9 to 52 s each on 8 vCPUs (AMD EPYC).", "ωB97M-V single point of a molecule in the DFT code, with a search for lower electronic states, 3 runs (2 to 17 atoms): 25 to 112 s each on 8 vCPUs (AMD EPYC).", "rev-vdW-DF2 single points on 5 structures in the DFT code, with a search for lower electronic states, 2 runs (133 atoms): 341 to 351 s each on 16 vCPUs (AMD EPYC, Intel Xeon).", "optB88-vdW single points on 5 structures in the DFT code, with a search for lower electronic states, 2 runs (133 atoms): 338 to 347 s each on 16 vCPUs (AMD EPYC, Intel Xeon).", "HSE06-D3(BJ) single points on 5 structures in the DFT code, with a search for lower electronic states, 2 runs (133 atoms): 3,122 to 3,133 s each on 16 vCPUs (Intel Xeon).", "a run of the DFT code that needed more memory (116 atoms): 862 s on 16 vCPUs (AMD EPYC).", "ωB97M-V single points on 5 structures in the DFT code, with a search for lower electronic states (133 atoms): 3,882 s on 32 vCPUs (Intel Xeon).", "r²SCAN+rVV10 single points on 5 structures in the DFT code, with a search for lower electronic states, 2 runs (133 atoms): 1,559 to 1,667 s each on 16 vCPUs (AMD EPYC).", "rev-vdW-DF2 single points on 3 structures in the DFT code, with a search for lower electronic states (133 atoms): 211 s on 16 vCPUs (Intel Xeon).", "optB88-vdW single points on 3 structures in the DFT code, with a search for lower electronic states (133 atoms): 175 s on 16 vCPUs (AMD EPYC).", "HSE06-D3(BJ) single points on 3 structures in the DFT code, with a search for lower electronic states (133 atoms): 1,648 s on 16 vCPUs (Intel Xeon).", "ωB97M-V single points on 3 structures in the DFT code, with a search for lower electronic states (133 atoms): 2,170 s on 16 vCPUs (AMD EPYC).", "r²SCAN+rVV10 single points on 3 structures in the DFT code, with a search for lower electronic states (133 atoms): 1,230 s on 16 vCPUs (Intel Xeon).", "ωB97M-V single points on 5 structures in the DFT code, with a search for lower electronic states (133 atoms): 5,175 s on 16 vCPUs (Intel Xeon).", "r²SCAN+rVV10 force constants by finite differences in the DFT code, 15 runs (24 to 133 atoms): 123 to 1,386 s each on 16 vCPUs (AMD EPYC, Intel Xeon).", "r²SCAN+rVV10 force constants by finite differences in the DFT code, 2 runs (2 atoms): 25 to 75 s each on 8 vCPUs (AMD EPYC, Intel Xeon).", "r²SCAN+rVV10 relaxation of a molecule in the DFT code, with the learned potential PET-MAD choosing the steps (24 atoms): 54 s on 16 vCPUs (AMD EPYC).", "r²SCAN+rVV10 single point of a molecule in the DFT code, with a search for lower electronic states, 2 runs (24 atoms): 49 to 80 s each on 16 vCPUs (AMD EPYC).", "rev-vdW-DF2 single point of a molecule in the DFT code, with a search for lower electronic states (24 atoms): 22 s on 16 vCPUs (AMD EPYC).", "optB88-vdW single point of a molecule in the DFT code, with a search for lower electronic states (24 atoms): 22 s on 16 vCPUs (AMD EPYC).", "HSE06-D3(BJ) single point of a molecule in the DFT code, with a search for lower electronic states (24 atoms): 62 s on 16 vCPUs (Intel Xeon).", "ωB97M-V single point of a molecule in the DFT code, with a search for lower electronic states (24 atoms): 176 s on 16 vCPUs (AMD EPYC)."]}